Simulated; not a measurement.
{"formula": "Pd2Al3", "space_group": "P-3m1", "property": "core-level binding energy in X-ray photoemission", "of": {"line": "Al 2p3/2"}, "method": {"name": "HSE06 without the valence electrons' spin–orbit coupling, with a core electron lifted to the Fermi level on one atom in a supercell of 40 atoms, and the valence electrons relaxed (ΔSCF)", "program": "dft", "known_error": "In our tests without moments, this calculation in HSE06 missed 25 measured lines of B to Ti by 0.45 eV on average, mostly on the low side."}, "notes": ["The sites of Al are numbered as the structure lists them, and a value without a site is the mean over its atoms.", "The energies are the calculation's own, with no measured line to set their scale. In the supercell, the DFT code's search for a lower state of the electrons was off. Satellites, vibrations and surfaces are left out."], "structure": {"cell": {"a": 4.219, "c": 5.158}, "sites": [["Pd", "2d", "1/3", "2/3", 0.1572], ["Al", "1a", 0, 0, 0], ["Al", "2d", "1/3", "2/3", 0.6458]], "relaxed_in": "r²SCAN", "starting_structure": "a calculated one from the Materials Project"}, "values": {"binding_energy_from_the_fermi_level_eV": 72.95, "binding_energy_from_the_fermi_level_by_site_eV": {"Al1": 73.04, "Al2": 72.91}, "counted_from": "the Fermi level"}, "ground_state": {"method": "r²SCAN", "program": "dft", "energy_above_hull_meV_per_atom": 0, "magnetic_order": "none"}, "notes_on_the_results": {"notes": ["The same calculation in plain r²SCAN gives a mean of 74.48 eV. Part of that difference is the core's own, and alike in all of the element's crystals.", "The energies include +0.07 eV, by which a finer search of the k-points moves their zero in the ground state's own functional."]}, "run_times": {"this_property": ["HSE06 single point (5 atoms, 288 k-points): 21 s on 16 vCPUs (AMD EPYC).", "HSE06 ΔSCF core-level binding energy from a ground state and a spin-polarised core-hole run, 2 runs (40 atoms, 36 k-points): 8.0 to 16 min each on 16 vCPUs (AMD EPYC).", "r²SCAN single point (5 atoms, 288 k-points): 5 s on 4 vCPUs (AMD EPYC).", "r²SCAN ΔSCF core-level binding energy from a ground state and a spin-polarised core-hole run, 2 runs (40 atoms, 36 k-points): 26 to 43 s each on 16 vCPUs (AMD EPYC).", "Together these used 6.7 vCPU-hours."]}}